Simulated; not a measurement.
{"material": "amorphous C₅₇Si₂₇H₁₆ at 2.452 g/cm³", "nominal_atomic_percent": {"C": 57.0, "H": 16.0, "Si": 27.0}, "how_its_cells_were_made": "Learned potentials (NEPs) cooled 6 melts of about 112 atoms (starting temperature 3800 to 4000 K) at 8.3 to 33 K/ps, at the stated density. Of several coolings of each, the amorphous one of lowest energy was annealed by the learned potential PET-MAD. The amorphous ones were 4 from NEP89 and 2 from the NEP fitted to PBEsol. VASP, in r²SCAN+rVV10 without spin, then relaxed each glass's atoms at 0 K. Springs hindered gas molecules from forming while it was hot. The density is an input. So fast a quench leaves far more dangling bonds than a real film has, and the composition may really crystallise or unmix.", "cell": "Number 5 of 6. One cell's values scatter about the glass's.", "atoms_in_the_cell": {"C": 65, "H": 18, "Si": 31}, "structure": {"method": "A learned potential's quench, last relaxed in r²SCAN+rVV10 by our DFT code.", "cubic_cell_side_angstrom": 10.418, "positions_angstrom": {"C": [[8.08, 1.31, 7.09], [2.38, 10.29, 2.25], [3.39, 4.59, 4.19], [6.59, 8.24, 0.82], [5.84, 0.97, 10.2], [4.94, 1.92, 0.36], [8.08, 0.62, 2.69], [2.59, 4.5, 9.66], [10.23, 9.27, 5.14], [8.0, 6.7, 9.28], [8.8, 2.98, 10.34], [6.01, 1.97, 3.97], [3.63, 6.62, 5.61], [5.54, 5.18, 9.01], [3.65, 9.43, 10.35], [3.75, 9.85, 2.39], [4.38, 9.4, 1.24], [3.8, 5.22, 5.44], [5.35, 8.31, 2.97], [9.74, 4.34, 7.57], [3.93, 2.47, 9.96], [6.68, 0.23, 0.64], [2.16, 4.78, 3.56], [2.42, 7.26, 1.25], [4.06, 3.14, 2.34], [10.12, 3.58, 0.43], [9.06, 9.53, 8.03], [6.66, 10.16, 8.17], [1.88, 4.13, 2.33], [5.12, 2.92, 4.54], [7.09, 1.52, 4.77], [2.23, 7.15, 5.46], [4.2, 9.36, 4.89], [7.21, 9.32, 0.23], [7.36, 5.86, 6.43], [10.13, 6.96, 7.21], [5.86, 0.83, 8.79], [4.94, 2.19, 1.76], [5.69, 2.19, 6.74], [8.24, 1.05, 4.02], [10.05, 2.92, 5.32], [5.91, 1.6, 2.59], [4.33, 4.37, 6.44], [4.38, 9.22, 3.54], [2.89, 3.29, 0.17], [2.85, 6.82, 8.47], [6.86, 0.72, 1.98], [0.26, 6.38, 10.09], [7.98, 0.11, 7.78], [5.61, 5.47, 0.1], [6.94, 1.68, 6.18], [0.03, 10.1, 8.33], [1.36, 9.37, 7.83], [0.5, 0.03, 5.37], [5.01, 3.19, 5.96], [0.43, 1.4, 2.71], [5.45, 8.53, 1.64], [9.73, 5.74, 4.53], [2.95, 3.57, 1.6], [4.2, 3.55, 3.68], [3.96, 2.35, 8.56], [1.82, 0.94, 2.85], [8.27, 5.87, 1.88], [3.58, 0.07, 5.6], [5.18, 1.8, 8.0]], "H": [[2.46, 1.54, 3.49], [3.65, 10.42, 9.86], [6.96, 3.48, 1.84], [2.14, 8.04, 4.83], [6.1, 7.75, 3.5], [3.56, 0.97, 4.98], [8.2, 2.57, 0.73], [5.54, 4.53, 0.65], [6.25, 5.11, 3.5], [6.81, 5.02, 5.98], [4.75, 6.07, 0.45], [3.37, 7.12, 1.77], [6.01, 4.21, 8.79], [4.26, 0.31, 6.44], [0.02, 0.69, 7.87], [2.07, 9.42, 8.66], [8.18, 3.7, 9.8], [8.97, 2.15, 9.64]], "Si": [[9.24, 8.42, 6.49], [10.07, 1.33, 4.42], [8.63, 6.91, 3.46], [5.79, 8.59, 7.84], [1.51, 7.53, 7.23], [4.0, 8.17, 9.01], [4.95, 7.91, 5.78], [1.21, 3.18, 9.71], [0.89, 7.07, 2.31], [7.25, 7.41, 5.35], [2.06, 9.12, 0.83], [0.9, 3.93, 6.42], [1.91, 0.22, 6.56], [3.83, 5.04, 8.26], [7.4, 4.48, 2.8], [0.44, 0.09, 10.18], [9.37, 4.02, 3.93], [10.25, 8.09, 0.4], [9.2, 5.66, 6.29], [7.15, 6.48, 0.51], [2.22, 2.34, 7.7], [2.07, 6.21, 10.11], [8.45, 8.54, 9.52], [6.66, 6.38, 8.08], [9.63, 5.98, 8.69], [10.01, 5.46, 1.15], [10.01, 8.74, 3.31], [9.71, 0.15, 1.87], [9.09, 2.77, 6.86], [0.28, 3.19, 2.15], [1.15, 5.72, 4.81]]}}, "density": {"method": "It's an input.", "g_per_cm3": 2.45}, "pressure": {"method": "The static pressure at that density, in r²SCAN+rVV10 by our DFT code.", "known_error": "It was within 1.5 GPa of VASP's in 19 films. It depends on the quench, and isn't a prediction of a deposited film's stress.", "gpa": 3.3}, "thermal_conductivity": {"method": "Calculated by the harmonic theory of Allen and Feldman, in r²SCAN+rVV10 without spin, by our plane-wave PAW DFT code. That relaxed the cell's atoms again at its volume, to 0.003 eV/Å, and found its force constants by perturbation theory, at 500 eV and the k-point (¼, ¼, ¼). They were interpolated to 4×4×4 wavevectors. The long-ranged forces of the Born charges are left out in this cell, where the filled and empty levels at that k-point, which may be a defect's, lie within 0.5 eV, and the levels there are smeared by 0.05 eV. A mode's diffusivity sums its couplings to the others by the heat flux, and we gave that sum's delta function a Gaussian's standard deviation of 1.9 meV, which is four spacings of the lower half of the modes. The modes have Bose–Einstein statistics, and the structure is frozen at every temperature. Anharmonicity, the long free paths of sound waves, any electrons' heat and a film's interfaces are left out.", "known_error": "It failed its check, and can read far too low. For 17 films of silicon nitride, silicon and carbon at room temperature, it gave a median 0.7 of the measured value, and 0.4 to 1.0 for eight in ten. It told them apart no better than one constant does. Hydrogenated silicon came out at a third of the measured value, and a bulk diamond-like carbon at under a tenth. Three carbon films read 0.8 to 1.5 at room temperature, and 0.4 to 0.9 at 100 K.", "cautions": ["Some of these results are doubtful; see the notes after them."], "at_300_k_w_per_m_k": 1.07, "along_x_y_and_z_at_300_k_w_per_m_k": [0.981, 0.857, 1.39], "by_temperature_w_per_m_k": {"100 K": 0.422, "150 K": 0.66, "200 K": 0.84, "250 K": 0.974, "300 K": 1.07, "400 K": 1.21, "500 K": 1.3, "600 K": 1.35}, "notes_on_the_results": {"cautions": ["In this cell, halving or doubling the Gaussian changes the value at 100 K by 14%."]}}, "run_times": ["r²SCAN+rVV10 relaxation, perturbation theory and Allen–Feldman sums in our DFT code (114 atoms): 493 s on 16 vCPUs (AMD EPYC)."]}